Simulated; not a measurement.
{"series": "Sn adatoms on free-standing monolayers", "what_changes": "the monolayer", "about": "These values are gathered from the members' own records, and the series may have further members that aren't given here. A pair of members is compared in the methods that have both. The methods disagree on it if two put it in opposite orders, each by more than any stated margin, and it's otherwise too close to tell if one is within that margin. Signs are counted likewise. A percentage is null where the mean size is within the margin. Agreement between methods doesn't show that they're right.", "quantities": [{"quantity": "barrier for hopping, in the easiest direction, in eV", "methods_and_checks": ["Plane-wave PAW in the DFT code. Sites and paths were searched on a learned potential that was corrected to each member's first method, and were converged in every semilocal one, while any hybrid's values are single points. A barrier for hopping is the highest saddle on the lowest route that was found from the adatom's lowest site to a copy of it, less that site's energy. On flat faces, mostly of metals, r²SCAN+rVV10's barriers have a median error of 26% against 87 measurements, which misses our mark of 20%. Only 9 of them weren't on metals."], "members": [{"member": "graphene", "r²SCAN+rVV10": 0.014, "rev-vdW-DF2": 0.005, "PBEsol": 0.006}, {"member": "monolayer 1T-HfSe₂", "note": "Its own record lists a doubt.", "r²SCAN+rVV10": 0.464, "rev-vdW-DF2": 0.452, "PBEsol": 0.495, "HSE06": 0.468}, {"member": "monolayer 1T-HfS₂", "note": "Its own record lists a doubt.", "r²SCAN+rVV10": 0.407, "rev-vdW-DF2": 0.397, "PBEsol": 0.446, "HSE06": 0.388}, {"member": "monolayer 1T-PtSe₂", "note": "Its own record lists a doubt.", "r²SCAN+rVV10": 0.089, "rev-vdW-DF2": 0.161, "PBEsol": 0.202}, {"member": "monolayer 1T-PtS₂", "note": "Its own record lists a doubt.", "r²SCAN+rVV10": 0.108, "rev-vdW-DF2": 0.084, "PBEsol": 0.066, "HSE06": 0.214}, {"member": "monolayer 1T-SnS₂", "note": "Its own record lists a doubt.", "r²SCAN+rVV10": 0.277, "rev-vdW-DF2": 0.322, "PBEsol": 0.347, "HSE06": 0.243}, {"member": "monolayer 1T-ZrS₂", "note": "Its own record lists a doubt.", "r²SCAN+rVV10": 0.455, "rev-vdW-DF2": 0.42, "PBEsol": 0.459, "HSE06": 0.458}, {"member": "monolayer MoSe₂", "r²SCAN+rVV10": 0.193, "rev-vdW-DF2": 0.149, "HSE06": 0.172}, {"member": "monolayer MoS₂", "note": "Its own record lists a doubt.", "r²SCAN+rVV10": 0.195, "HSE06": 0.177}, {"member": "monolayer MoTe₂", "note": "Its own record lists a doubt.", "r²SCAN+rVV10": 0.141, "rev-vdW-DF2": 0.101, "PBEsol": 0.03, "HSE06": 0.105}, {"member": "monolayer WSe₂", "r²SCAN+rVV10": 0.339, "rev-vdW-DF2": 0.263, "PBEsol": 0.216, "HSE06": 0.325}, {"member": "monolayer WS₂", "note": "Its own record lists a doubt.", "r²SCAN+rVV10": 0.368, "rev-vdW-DF2": 0.282, "PBEsol": 0.233, "HSE06": 0.359}, {"member": "monolayer h-BN", "r²SCAN+rVV10": 0.205, "rev-vdW-DF2": 0.195, "PBEsol": 0.263, "HSE06": 0.163}], "agreement": {"margin": 0.02, "all methods": {"on_each_member's_sign": {"agree": 12, "disagree": 0, "too_close_to_tell": 1}, "on_each_pair's_order": {"agree": 58, "disagree": 9, "too_close_to_tell": 9}}, "rev-vdW-DF2 against r²SCAN+rVV10": {"on_each_member's_sign": {"agree": 11, "disagree": 0, "too_close_to_tell": 1}, "on_each_pair's_order": {"agree": 57, "disagree": 3, "too_close_to_tell": 6}, "mean_difference": -0.0191, "mean_absolute_difference_as_percent_of_the_mean_size": 15.1, "mean_absolute_difference_in_changes_between_members_as_percent_of_their_mean_size": 27.6}, "PBEsol against r²SCAN+rVV10": {"on_each_member's_sign": {"agree": 10, "disagree": 0, "too_close_to_tell": 1}, "on_each_pair's_order": {"agree": 44, "disagree": 6, "too_close_to_tell": 5}, "mean_difference": -0.00945, "mean_absolute_difference_as_percent_of_the_mean_size": 25.6, "mean_absolute_difference_in_changes_between_members_as_percent_of_their_mean_size": 52.3}, "HSE06 against r²SCAN+rVV10": {"on_each_member's_sign": {"agree": 11, "disagree": 0}, "on_each_pair's_order": {"agree": 47, "disagree": 4, "too_close_to_tell": 4}, "mean_difference": -0.00727, "mean_absolute_difference_as_percent_of_the_mean_size": 9.7, "mean_absolute_difference_in_changes_between_members_as_percent_of_their_mean_size": 25.0}}}, {"quantity": "adsorption energy, in eV", "methods_and_checks": ["Plane-wave PAW in the DFT code. Sites and paths were searched on a learned potential that was corrected to each member's first method, and were converged in every semilocal one, while any hybrid's values are single points. An adsorption energy is from the clean slab and the free atom, and is negative where the atom binds. Against 26 measured adsorption energies of metal atoms, nearly all on metals, r²SCAN+rVV10's median error is 26% (0.53 eV; always guessing the measured median gives 15%), and it binds too strongly in 21. That misses our mark of 10%."], "members": [{"member": "graphene", "r²SCAN+rVV10": -0.46, "rev-vdW-DF2": -0.491, "PBEsol": -0.456}, {"member": "monolayer 1T-HfSe₂", "note": "Its own record lists a doubt.", "r²SCAN+rVV10": -1.983, "rev-vdW-DF2": -2.31, "PBEsol": -2.686, "HSE06+D3(BJ)": -2.019}, {"member": "monolayer 1T-HfS₂", "note": "Its own record lists a doubt.", "r²SCAN+rVV10": -1.99, "rev-vdW-DF2": -2.325, "PBEsol": -2.678, "HSE06+D3(BJ)": -1.929}, {"member": "monolayer 1T-PtSe₂", "note": "Its own record lists a doubt.", "r²SCAN+rVV10": -1.658, "rev-vdW-DF2": -1.839, "PBEsol": -1.983, "HSE06+D3(BJ)": -1.635}, {"member": "monolayer 1T-PtS₂", "note": "Its own record lists a doubt.", "r²SCAN+rVV10": -1.72, "rev-vdW-DF2": -1.869, "PBEsol": -1.95, "HSE06+D3(BJ)": -1.738}, {"member": "monolayer 1T-SnS₂", "note": "Its own record lists a doubt.", "r²SCAN+rVV10": -2.334, "rev-vdW-DF2": -2.866, "PBEsol": -2.927, "HSE06+D3(BJ)": -2.231}, {"member": "monolayer 1T-ZrS₂", "note": "Its own record lists a doubt.", "r²SCAN+rVV10": -2.491, "rev-vdW-DF2": -2.77, "PBEsol": -3.102, "HSE06+D3(BJ)": -2.391}, {"member": "monolayer MoSe₂", "r²SCAN+rVV10": -1.116, "rev-vdW-DF2": -1.116, "PBEsol": -1.133, "HSE06+D3(BJ)": -1.32}, {"member": "monolayer MoS₂", "note": "Its own record lists a doubt.", "r²SCAN+rVV10": -1.187, "rev-vdW-DF2": -1.21, "PBEsol": -1.21, "HSE06+D3(BJ)": -1.359}, {"member": "monolayer MoTe₂", "note": "Its own record lists a doubt.", "r²SCAN+rVV10": -1.201, "rev-vdW-DF2": -1.176, "PBEsol": -1.275, "HSE06+D3(BJ)": -1.438}, {"member": "monolayer WSe₂", "r²SCAN+rVV10": -0.982, "rev-vdW-DF2": -0.979, "PBEsol": -0.989, "HSE06+D3(BJ)": -1.204}, {"member": "monolayer WS₂", "note": "Its own record lists a doubt.", "r²SCAN+rVV10": -1.013, "rev-vdW-DF2": -1.035, "PBEsol": -1.022, "HSE06+D3(BJ)": -1.204}, {"member": "monolayer h-BN", "r²SCAN+rVV10": -0.553, "rev-vdW-DF2": -0.518, "PBEsol": -0.49, "HSE06+D3(BJ)": -0.587}], "agreement": {"margin": 0.02, "all methods": {"on_each_member's_sign": {"agree": 13, "disagree": 0}, "on_each_pair's_order": {"agree": 73, "disagree": 3, "too_close_to_tell": 2}}, "rev-vdW-DF2 against r²SCAN+rVV10": {"on_each_member's_sign": {"agree": 13, "disagree": 0}, "on_each_pair's_order": {"agree": 75, "disagree": 1, "too_close_to_tell": 2}, "mean_difference": -0.14, "mean_absolute_difference_as_percent_of_the_mean_size": 10.4, "mean_absolute_difference_in_changes_between_members_as_percent_of_their_mean_size": 26.3}, "PBEsol against r²SCAN+rVV10": {"on_each_member's_sign": {"agree": 13, "disagree": 0}, "on_each_pair's_order": {"agree": 75, "disagree": 1, "too_close_to_tell": 2}, "mean_difference": -0.247, "mean_absolute_difference_as_percent_of_the_mean_size": 17.9, "mean_absolute_difference_in_changes_between_members_as_percent_of_their_mean_size": 43.9}, "HSE06+D3(BJ) against r²SCAN+rVV10": {"on_each_member's_sign": {"agree": 12, "disagree": 0}, "on_each_pair's_order": {"agree": 63, "disagree": 0, "too_close_to_tell": 3}, "mean_difference": -0.0689, "mean_absolute_difference_as_percent_of_the_mean_size": 7.7, "mean_absolute_difference_in_changes_between_members_as_percent_of_their_mean_size": 21.5}}}]}